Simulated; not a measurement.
{"formula": "Bi2MgF12", "space_group": "P-1", "property": "Seebeck coefficient against doping and temperature", "of": {"carriers": "holes"}, "method": {"name": "Boltzmann equation at a constant relaxation time, on HSE06's bands with spin–orbit coupling", "program": "The DFT code and BoltzTraP2 26.3.1", "known_error": "In our only tests with gaps over 1 eV in r²SCAN, on three oxides and TiCoSb, whose gaps reach 2.2 eV, it fell short of all 14 measured coefficients, typically by a third. Our tests had bands that were fitted to HSE06's levels at fewer k-points. Our checks add no k-points between the lines that a note describes, so a value can occasionally be off by several times what they show, above all where many bands cross near an edge, as in a supercell."}, "notes": ["Each mass is that of one parabolic band with as many holes and the same conductivity or Seebeck coefficient.", "While one sign of carrier conducts, the coefficient depends on how the relaxation time changes with energy, and not on its length. The second set of values has scattering in proportion to the density of states, which in doped crystals missed measurements by more, nearly always falling short, and sometimes had the wrong sign.", "Doping only moves the Fermi level in the static crystal's bands, which is crude at 10²¹ per cm³. Phonon drag and polarons are left out, and whether the crystal can be so doped or so heated isn't calculated.", "The remaining notes are on the crystal's structure and ground state.", "The gap of a halide in r²SCAN+rVV10 is typically 25 to 35% too narrow, by our tests."], "caution": "Some of these results are doubtful; see the notes after them.", "structure": {"cell": {"a": 4.993, "b": 5.431, "c": 8.578, "alpha": 74.06, "beta": 89.55, "gamma": 63.44}, "sites": [["Bi", "2i", 0.2657, 0.5171, 0.7271], ["Mg", "1a", 0, 0, 0], ["F", "2i", -0.0012, 0.7433, 0.8737], ["F", "2i", 0.0507, 0.2481, 0.4617], ["F", "2i", 0.0633, 0.2571, 0.8044], ["F", "2i", 0.4433, 0.7539, 0.0599], ["F", "2i", 0.4455, 0.7507, 0.3805], ["F", "2i", 0.4688, 0.759, 0.7126]], "relaxed_in": "r²SCAN+rVV10", "starting_structure": "a guess, made by putting other elements into another crystal's structure, and relaxing or resizing it with learned potentials"}, "values": {"net_doping_per_cm3": [1e+18, 1e+19, 1e+20, 1e+21], "seebeck_coefficient_microvolt_per_K": {"300 K": [730, 532, 334, 145], "600 K": [825, 627, 429, 236], "900 K": [882, 683, 485, 289]}, "seebeck_coefficient_with_scattering_by_density_of_states_microvolt_per_K": {"300 K": [693, 495, 296, 100], "600 K": [772, 574, 376, 179], "900 K": [827, 629, 430, 233]}, "seebeck_coefficient_by_axis_microvolt_per_K": {"best conducting": {"300 K": [725, 526, 328, 135], "600 K": [805, 607, 408, 213], "900 K": [857, 658, 460, 263]}, "second": {"300 K": [747, 549, 352, 175], "600 K": [864, 666, 468, 276], "900 K": [915, 717, 519, 322]}, "third": {"300 K": [849, 651, 456, 286], "600 K": [954, 756, 557, 358], "900 K": [971, 772, 574, 374]}}, "conductivity_over_relaxation_time_1e18_per_ohm_m_s": {"300 K": [0.0036, 0.036, 0.36, 3.0], "600 K": [0.0018, 0.018, 0.18, 1.6], "900 K": [0.0011, 0.011, 0.11, 1.1]}, "conductivity_over_relaxation_time_by_axis_1e18_per_ohm_m_s": {"best conducting": {"300 K": [0.0092, 0.092, 0.9, 7.4], "600 K": [0.0041, 0.041, 0.41, 3.6], "900 K": [0.0023, 0.023, 0.23, 2.1]}, "second": {"300 K": [0.0015, 0.015, 0.14, 1.2], "600 K": [0.00094, 0.0094, 0.094, 0.89], "900 K": [0.00069, 0.0069, 0.069, 0.67]}, "third": {"300 K": [0.00024, 0.0024, 0.024, 0.26], "600 K": [0.00037, 0.0037, 0.037, 0.38], "900 K": [0.00038, 0.0038, 0.038, 0.38]}}, "fermi_level_below_the_valence_band_top_eV": {"300 K": [-0.17, -0.11, -0.05, 0.02], "600 K": [-0.41, -0.29, -0.17, -0.04], "900 K": [-0.67, -0.49, -0.31, -0.13]}, "conductivity_mass_in_electron_masses": {"300 K": [7.8, 7.8, 7.9, 9.5], "600 K": [16, 16, 16, 17], "900 K": [25, 25, 25, 27]}, "seebeck_mass_in_electron_masses": {"300 K": [6.3, 6.3, 6.2, 5.8], "600 K": [6.5, 6.5, 6.5, 6.5], "900 K": [6.7, 6.7, 6.7, 6.7]}, "highest_power_factor_over_relaxation_time_1e10_W_per_m_K2_s": {"300 K": 6.6, "600 K": 9.1, "900 K": 8.8}, "doping_at_that_power_factor_per_cm3": {"300 K": 6e+20, "600 K": 1e+21, "900 K": 1e+21}, "seebeck_coefficient_at_that_power_factor_microvolt_per_K": {"300 K": 184, "600 K": 236, "900 K": 289}, "gap_of_these_bands_eV": 4.63}, "ground_state": {"method": "r²SCAN+rVV10", "program": "dft", "energy_above_hull_meV_per_atom": 0, "magnetic_order": "none"}, "notes_on_the_results": {"notes": ["The holes are so heavy that they may hop rather than move in bands, which the calculation assumes.", "HSE06's levels were calculated at every k-point. A rough fit to them, from r²SCAN's bands, served only to choose the first of those k-points.", "The bands have a gap of 4.63 eV, against a gap of 3.21 eV in r²SCAN with spin–orbit coupling.", "Within 0.3 eV of their top, the valence bands have maxima at Γ (one valley), at a point near k = (0.12, 0.1, 0.48) (2 valleys, 0.11 eV lower), at a point near k = (0.36, 0.2, 0) (2 valleys, 0.13 eV lower), at the zone-boundary point k = (0, 0, 0.5) (one valley, 0.15 eV lower) and further off at other points. Here k is in the reciprocal axes of the conventional cell. Valleys with a barrier of under 15 meV between them count as one. Where two bands cross, the interpolation can make the crossing look like a valley.", "The sums count the calculated bands' states within 1.2 eV of the band edges, with BoltzTraP2's limit on the Fermi function's argument (fd._FD_XMAX) set to 60. For the second set, our script finds the mean squared velocity at each energy in bins of 0.005 meV, on up to eight randomly shifted k-meshes.", "BoltzTraP2 interpolated the bands from 690 k-points that symmetry leaves distinct, and misses further points near the edges by about 1 meV. The crystal's lattice planes lie up to 8.2 Å apart, so each k-point near a band edge was put on a line of 16 across the zone, at right angles to those planes. As a check, the sums were repeated with lines of half as many, and with a Fourier series that is smoother from one line to the next, each time with other random shifts. That changes the given tables of Seebeck coefficients and conductivities by 3% or less, with a coefficient's size taken as at least 86 μV/K and at most 500.", "The values without an axis are for grains of all orientations side by side. In so low a symmetry the axes are the conductivity's principal ones, which are found anew at each doping and temperature. It can conduct under 5% as well along the third as it does at best, so the coefficient there is of little use.", "The highest power factor is sought among the dopings of 10¹⁷ to 10²¹ per cm³ that give the coefficient the carriers' own sign, and leave the Fermi level within 0.5 eV of the gap. At 600 and 900 K it is still rising at one of those limits.", "The remaining notes are on the crystal's structure and ground state.", "Learned potentials relaxed some other structures of this formula and put them higher, and DFT didn't calculate them, so one may still be lower."]}, "run_times": {"this_property": ["r²SCAN single point (15 atoms, 60 k-points): 12 s on 4 vCPUs (AMD EPYC).", "r²SCAN single point (15 atoms, 224 k-points): 12 s on 16 vCPUs (AMD EPYC).", "r²SCAN single point with band energies (15 atoms, 60 k-points, bands at 192 k-points): 10 s on 16 vCPUs (AMD EPYC).", "r²SCAN single point with band energies (15 atoms, 60 k-points, bands at 7 k-points): 11 s on 4 vCPUs (AMD EPYC).", "r²SCAN+SOC single point with band energies, 4 runs (15 atoms, 60 k-points): from 15 s (bands at 10 k-points) to 37 s (bands at 105 k-points) on 16 vCPUs (AMD EPYC), summing to 99 s.", "Gaussian-process model of a hybrid's correction to the bands, 4 runs: 2 to 3 s each on 4 vCPUs (AMD EPYC), summing to 9 s.", "HSE06+SOC single point with band energies, 3 runs (15 atoms, 18 k-points, light settings): from 73 s (bands at 12 k-points) to 95 s (bands at 18 k-points) on 16 vCPUs (AMD EPYC), summing to 4.0 min.", "HSE06+SOC single point with band energies, 6 runs (15 atoms, 18 k-points, light settings): from 9.9 min (bands at 122 k-points) to 36 min (bands at 114 k-points) on 16 vCPUs (Intel Xeon), summing to 99 min.", "BoltzTraP2, band interpolation and Boltzmann transport, 3 runs (15 atoms, 21 bands): from 51 s (346 irreducible k-points) to 66 s (690 irreducible k-points) on 4 vCPUs (AMD EPYC), summing to 2.9 min.", "BoltzTraP2, band interpolation and search for valleys (15 atoms, 21 bands, 200 irreducible k-points): 3 s on 4 vCPUs (AMD EPYC).", "Together these used 28 vCPU-hours."]}}